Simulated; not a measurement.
{"material": "amorphous SiO₂/largely crystalline HfO₂ with an oxide layer of 50% La and 50% Na, at 10.9×10¹⁴ cations/cm²", "family": "thinner and thicker dipole layers between amorphous silica and largely crystalline hafnia", "design": {"dopant": "Na", "codopant": "La", "share": 50, "cations": 12}, "added_cations_1e14_per_cm2": {"La": 5.44, "Na": 5.44}, "method": "Learned potentials made this structure. NEP89 quenched the two films, and PET-MAD relaxed them, and then, with every mass set to 25 u, melted the middle of the stack at 5000 K, held it at 3200 K for 4.5 ps, cooled it to 1400 K in 9 ps and then to 100 K, and relaxed it. r²SCAN at 500 eV (PAW, Γ point, dipole correction) then relaxed it for up to 12 steps, towards 0.12 eV/Å. Atoms tagged 0 stayed where the potentials put them, and those tagged 2 moved as one body. The undoped stacks' and crystalline oxides' values were calculated beforehand in the DFT code, with the same PAW files. A threshold shift is the vacuum step of a blank, which is the same stack with a layer of HfO₂, less this stack's. The blank's layer has as many cations as this one. What HSE06 adds to the blank is taken from a blank with eight. No cell was tested for whether bonds still join the silica to the hafnia.", "check_against_measurements": "At this dose the method failed its check. With La, Al and Y, mean shifts from the blank were 0.37 V off, where predicting no shift gives 0.29, though the three came out in the measured order. From the stack with no layer, which wasn't the check's zero, they were 0.20 V off. The measured values were interpolated or scaled from other doses, and the other elements and quantities are unchecked at this one. Measured with La alone, in other stacks: −55 mV for each 10¹⁴/cm² (Suarez-Segovia et al., IEEE Electron Device Letters), and −0.35 V from a cap of unknown dose (Sato et al., VLSI Symposium 2008). No measured shift was compared for Na.", "limits": "There is no silicon channel, gate metal or fixed charge, and the layer was put at the interface by hand. The potentials have no explicit long-range electrostatics. PET-MAD's energies favour large dipoles more than r²SCAN's do, so it probably exaggerates differences between layers. The slab's free faces can set its gap. The melt's height is fixed by an assumed volume for each oxide, which the added thickness mostly repeats.", "note": "This is one small glass. Its step scatters from glass to glass by 0.6 to 1.2 V, depending on the layer, so only the mean of many is a prediction. A state's shares are as the DFT code divides it among the atoms, and another division would give other shares.", "zero_of_the_shifts": "The blank only adds HfO₂ to HfO₂, which should shift nothing, yet its vacuum step lies 0.41 ± 0.05 V from that of the stack with no layer, for an unknown cause. So the zero of these shifts is unsure by about that much, and those from the blank were mostly more negative than the measured ones.", "threshold_shift_of_all_cells_V": {"mean": -1.613, "standard_error": 0.081, "cells": 126, "mean_from_the_stack_with_no_layer": -1.198}, "r2SCAN": {"vacuum_step_hafnia_less_silica_eV": 0.306, "slab_gap_eV": 3.554, "highest_filled_state_shares": {"O": 0.89, "Si": 0.0, "Hf": 0.02, "La": 0.08, "Na": 0.01}, "lowest_empty_state_shares": {"O": 0.6, "Si": 0.17, "Hf": 0.03, "La": 0.12, "Na": 0.08}, "threshold_shift_V": -2.18, "largest_force_left_eV_per_angstrom": 0.068, "dopants": {"La": {"effective_coordination_number": 4.95, "oxygen_bond_angstrom": 2.398, "share_of_its_oxygens_on_Si": 0.17, "share_of_its_oxygens_on_Hf": 0.7}, "Na": {"effective_coordination_number": 4.22, "oxygen_bond_angstrom": 2.34, "share_of_its_oxygens_on_Si": 0.45, "share_of_its_oxygens_on_Hf": 0.5}}, "Si_O_Si_bridges": 45, "oxygens_on_one_Si": 6, "O_O_bonds": 0}, "structure_from_the_learned_potentials": {"cell_angstrom": [10.5, 10.5, 30.0], "elements": "O O O O Si O O Si O Si O Si O O O O O Si Si O O Si Si Si O Si O O O Si O O O Si Si O O O Si O Si O O Si O Si O O Si O O O O O Si O O O O O O Si O Si Si O O O Si O O Si O O Hf O O O O O Hf O Hf Hf O O O Hf Hf O Hf Hf O O Hf Hf O O O O O O O O O Hf O O Hf Hf O O O O O O O Hf O O O Hf Hf Hf O Hf Hf O O O Hf O O O Hf O O O Hf O Hf O Hf O O La O La O O O La Na O O O O La Na Na Na Na Na O La La O O", "tags": "111010101100111010101010011111110101000001110000000000011001110011110001112212122212112122222111111122121221212212112121112111222212211221112122111111111111111111111111", "positions_angstrom": [[2.754, 5.888, 11.608], [6.998, 7.936, 9.546], [9.947, 2.434, 12.118], [5.884, 2.443, 5.641], [0.609, 2.856, 11.105], [0.564, 1.267, 5.556], [7.49, 2.038, 12.582], [8.22, 1.629, 8.441], [8.838, 6.05, 9.515], [3.802, 5.493, 10.518], [4.979, 0.571, 7.406], [3.121, 4.092, 7.823], [5.629, 9.902, 12.635], [10.22, 8.706, 9.831], [0.832, 9.589, 11.992], [8.508, 2.124, 5.401], [8.997, 8.196, 12.233], [9.2, 8.319, 6.018], [1.077, 8.001, 9.112], [8.0, 7.351, 5.412], [5.641, 0.661, 10.165], [5.835, 0.018, 8.659], [9.183, 6.636, 12.811], [1.862, 1.843, 8.918], [3.276, 1.653, 5.772], [5.356, 7.553, 8.892], [8.374, 2.097, 9.972], [3.186, 4.997, 9.131], [3.371, 10.26, 11.308], [2.358, 9.06, 11.648], [0.143, 4.103, 10.201], [0.83, 6.404, 9.198], [7.012, 6.582, 7.689], [10.286, 5.664, 10.154], [3.934, 6.487, 6.31], [2.254, 8.337, 10.167], [9.583, 1.3, 7.638], [5.411, 6.386, 5.616], [4.66, 1.943, 6.59], [0.157, 7.94, 5.369], [6.974, 6.236, 6.088], [8.928, 0.051, 11.417], [3.222, 2.07, 9.803], [8.576, 1.637, 11.529], [1.915, 0.639, 7.826], [9.534, 1.0, 6.034], [1.792, 3.168, 7.955], [2.84, 7.321, 5.451], [8.152, 7.243, 8.649], [7.395, 0.229, 8.253], [2.162, 9.77, 5.565], [4.149, 7.168, 7.752], [7.429, 4.682, 5.769], [3.195, 5.057, 6.536], [1.643, 8.293, 5.948], [4.415, 1.82, 12.227], [4.967, 6.611, 10.182], [9.048, 9.944, 5.767], [7.467, 2.858, 7.683], [10.37, 6.11, 11.722], [4.489, 4.092, 11.113], [4.878, 0.312, 11.592], [4.41, 3.12, 7.68], [1.981, 0.748, 6.181], [3.552, 2.761, 11.222], [0.731, 1.64, 10.031], [5.065, 9.119, 8.824], [2.051, 3.082, 11.877], [7.337, 3.072, 6.075], [9.196, 7.953, 7.621], [1.437, 8.235, 7.545], [9.889, 9.263, 11.354], [2.111, 6.284, 18.514], [9.328, 8.766, 18.923], [2.306, 0.69, 24.204], [0.554, 7.089, 24.628], [4.014, 3.683, 20.966], [2.309, 9.937, 22.619], [9.37, 1.059, 18.942], [5.807, 9.944, 22.616], [9.305, 0.692, 24.201], [5.806, 7.418, 22.817], [9.289, 10.008, 20.495], [5.806, 0.694, 24.2], [2.509, 0.836, 15.306], [7.41, 1.726, 17.39], [5.806, 2.168, 22.81], [1.909, 0.197, 17.044], [7.557, 8.531, 23.099], [7.557, 4.649, 24.573], [5.806, 5.944, 24.204], [0.558, 3.277, 23.101], [4.057, 4.648, 24.576], [0.573, 3.525, 21.029], [5.647, 0.284, 17.277], [0.641, 2.224, 19.49], [4.045, 9.151, 20.778], [0.396, 6.008, 20.415], [0.016, 10.257, 16.452], [0.586, 8.662, 20.914], [0.556, 4.647, 24.573], [9.307, 7.412, 22.807], [0.759, 2.064, 17.351], [7.559, 7.091, 24.626], [5.67, 0.998, 19.265], [7.557, 3.281, 23.099], [2.306, 7.41, 22.813], [7.629, 0.712, 20.767], [4.055, 8.529, 23.103], [9.194, 4.886, 20.526], [7.557, 9.899, 24.574], [0.555, 9.896, 24.57], [7.573, 3.481, 21.027], [2.306, 2.16, 22.812], [4.24, 6.084, 20.09], [9.884, 6.48, 17.614], [4.054, 7.09, 24.631], [5.818, 4.888, 20.486], [9.307, 2.163, 22.812], [7.595, 8.738, 21.024], [6.978, 9.857, 16.11], [0.463, 7.474, 19.0], [4.056, 3.28, 23.101], [2.4, 4.99, 20.347], [2.806, 8.269, 12.967], [2.151, 9.953, 20.421], [2.306, 5.94, 24.205], [5.806, 4.696, 22.618], [4.056, 1.84, 24.628], [4.058, 9.898, 24.576], [7.49, 2.182, 19.407], [7.555, 1.841, 24.625], [9.304, 9.94, 22.616], [2.357, 0.963, 19.049], [6.011, 9.869, 20.482], [9.307, 4.69, 22.615], [0.556, 1.838, 24.631], [2.008, 3.716, 18.898], [9.401, 1.37, 16.861], [1.84, 8.984, 18.596], [9.306, 5.943, 24.199], [7.558, 5.925, 20.143], [0.557, 8.526, 23.099], [2.308, 4.689, 22.62], [3.909, 9.717, 16.947], [4.171, 7.506, 18.168], [0.534, 0.695, 20.828], [1.773, 6.251, 13.572], [7.839, 5.816, 12.718], [5.52, 3.948, 14.67], [2.1, 4.655, 15.218], [3.574, 2.796, 14.835], [6.59, 7.866, 11.87], [9.199, 3.13, 15.888], [4.813, 2.043, 16.649], [9.344, 3.579, 18.979], [6.096, 3.703, 18.899], [6.601, 3.999, 16.536], [8.854, 3.711, 13.751], [4.031, 2.537, 18.94], [7.199, 0.196, 13.954], [6.333, 4.043, 12.53], [3.903, 9.648, 14.435], [6.07, 9.008, 18.626], [7.812, 7.897, 17.338], [0.582, 4.561, 16.97], [6.046, 6.408, 17.181], [10.021, 6.538, 14.179]]}, "structure_after_r2SCAN": {"cell_angstrom": [10.5, 10.5, 30.0], "elements": "O O O O Si O O Si O Si O Si O O O O O Si Si O O Si Si Si O Si O O O Si O O O Si Si O O O Si O Si O O Si O Si O O Si O O O O O Si O O O O O O Si O Si Si O O O Si O O Si O O Hf O O O O O Hf O Hf Hf O O O Hf Hf O Hf Hf O O Hf Hf O O O O O O O O O Hf O O Hf Hf O O O O O O O Hf O O O Hf Hf Hf O Hf Hf O O O Hf O O O Hf O O O Hf O Hf O Hf O O La O La O O O La Na O O O O La Na Na Na Na Na O La La O O", "tags": "111010101100111010101010011111110101000001110000000000011001110011110001112212122212112122222111111122121221212212112121112111222212211221112122111111111111111111111111", "positions_angstrom": [[2.683, 5.918, 11.563], [6.996, 7.929, 9.545], [9.958, 2.5, 12.101], [5.884, 2.443, 5.641], [0.631, 2.887, 11.091], [0.564, 1.267, 5.556], [7.494, 2.088, 12.547], [8.22, 1.629, 8.441], [8.853, 6.043, 9.481], [3.762, 5.524, 10.511], [4.979, 0.571, 7.406], [3.121, 4.092, 7.823], [5.662, 9.93, 12.56], [10.245, 8.766, 9.816], [0.874, 9.572, 11.997], [8.508, 2.124, 5.401], [8.996, 8.255, 12.19], [9.2, 8.319, 6.018], [1.093, 8.04, 9.119], [8.0, 7.351, 5.412], [5.658, 0.711, 10.128], [5.835, 0.018, 8.659], [9.147, 6.701, 12.78], [1.862, 1.843, 8.918], [3.276, 1.653, 5.772], [5.348, 7.558, 8.905], [8.397, 2.124, 9.954], [3.18, 5.017, 9.11], [3.381, 10.355, 11.25], [2.418, 9.124, 11.613], [0.179, 4.129, 10.173], [0.845, 6.448, 9.216], [7.012, 6.582, 7.689], [10.297, 5.684, 10.148], [3.934, 6.487, 6.31], [2.294, 8.404, 10.13], [9.583, 1.3, 7.638], [5.411, 6.386, 5.616], [4.66, 1.943, 6.59], [0.157, 7.94, 5.369], [6.974, 6.236, 6.088], [8.993, 0.116, 11.428], [3.233, 2.094, 9.775], [8.601, 1.691, 11.517], [1.915, 0.639, 7.826], [9.534, 1.0, 6.034], [1.792, 3.168, 7.955], [2.84, 7.321, 5.451], [8.152, 7.243, 8.649], [7.395, 0.229, 8.253], [2.162, 9.77, 5.565], [4.149, 7.168, 7.752], [7.429, 4.682, 5.769], [3.195, 5.057, 6.536], [1.643, 8.293, 5.948], [4.462, 1.872, 12.18], [4.933, 6.641, 10.192], [9.048, 9.944, 5.767], [7.467, 2.858, 7.683], [10.325, 6.132, 11.707], [4.473, 4.136, 11.082], [4.902, 0.365, 11.556], [4.41, 3.12, 7.68], [1.981, 0.748, 6.181], [3.564, 2.79, 11.19], [0.735, 1.651, 10.031], [5.067, 9.124, 8.829], [2.072, 3.091, 11.853], [7.337, 3.072, 6.075], [9.196, 7.953, 7.621], [1.437, 8.235, 7.545], [9.921, 9.309, 11.345], [2.197, 6.535, 18.35], [9.437, 9.02, 18.728], [2.414, 0.943, 23.995], [0.661, 7.342, 24.42], [4.118, 3.912, 20.756], [2.417, 10.19, 22.411], [9.471, 1.301, 18.754], [5.914, 10.197, 22.408], [9.413, 0.944, 23.993], [5.914, 7.67, 22.608], [9.385, 10.257, 20.297], [5.914, 0.947, 23.992], [2.595, 0.956, 15.102], [7.499, 1.904, 17.191], [5.914, 2.42, 22.602], [1.982, 0.393, 16.864], [7.665, 8.784, 22.891], [7.664, 4.901, 24.365], [5.914, 6.196, 23.996], [0.665, 3.529, 22.893], [4.165, 4.901, 24.368], [0.686, 3.762, 20.82], [5.753, 0.472, 17.1], [0.752, 2.449, 19.299], [4.143, 9.382, 20.564], [0.486, 6.247, 20.242], [0.09, 10.464, 16.234], [0.699, 8.9, 20.706], [0.664, 4.899, 24.365], [9.414, 7.665, 22.599], [0.861, 2.253, 17.146], [7.667, 7.344, 24.418], [5.767, 1.229, 19.076], [7.665, 3.534, 22.891], [2.414, 7.662, 22.605], [7.73, 0.96, 20.576], [4.163, 8.782, 22.895], [9.291, 5.122, 20.319], [7.664, 10.152, 24.366], [0.662, 10.149, 24.362], [7.68, 3.72, 20.812], [2.414, 2.412, 22.604], [4.339, 6.31, 19.908], [9.938, 6.691, 17.499], [4.162, 7.342, 24.423], [5.916, 5.12, 20.284], [9.415, 2.415, 22.604], [7.702, 8.99, 20.812], [7.048, 10.001, 15.932], [0.557, 7.715, 18.84], [4.163, 3.533, 22.893], [2.494, 5.217, 20.146], [2.955, 8.349, 12.898], [2.258, 10.194, 20.223], [2.414, 6.193, 23.997], [5.913, 4.948, 22.41], [4.163, 2.092, 24.419], [4.165, 10.151, 24.368], [7.576, 2.406, 19.209], [7.663, 2.094, 24.417], [9.412, 10.193, 22.408], [2.473, 1.194, 18.857], [6.111, 10.113, 20.293], [9.415, 4.942, 22.407], [0.664, 2.091, 24.423], [2.101, 3.948, 18.689], [9.491, 1.571, 16.676], [1.917, 9.23, 18.379], [9.414, 6.195, 23.991], [7.657, 6.161, 19.927], [0.665, 8.779, 22.89], [2.416, 4.941, 22.412], [4.004, 9.929, 16.782], [4.244, 7.754, 18.019], [0.645, 0.934, 20.633], [1.748, 6.441, 13.552], [7.792, 5.906, 12.666], [5.51, 4.141, 14.484], [2.114, 4.835, 15.05], [3.597, 2.958, 14.707], [6.499, 7.823, 11.91], [9.282, 3.342, 15.731], [4.894, 2.236, 16.47], [9.469, 3.816, 18.768], [6.189, 3.924, 18.698], [6.624, 4.198, 16.351], [8.862, 3.839, 13.646], [4.13, 2.762, 18.738], [7.352, 0.132, 13.802], [6.34, 4.109, 12.425], [4.026, 9.765, 14.374], [6.161, 9.236, 18.442], [7.881, 8.054, 17.214], [0.569, 4.764, 16.833], [6.089, 6.592, 16.994], [9.962, 6.62, 14.157]]}, "run_times": ["melt and quench of 2 cells with the learned potential PET-MAD, 64 runs (168 atoms): 3,001 to 10,819 s each on 4 vCPUs (AMD EPYC, Intel Xeon).", "r²SCAN relaxation, 126 runs (168 atoms): 140 to 1,086 s each on 16 vCPUs (AMD EPYC, Intel Xeon).", "HSE06 single point, 4 runs (168 atoms): 629 to 934 s each on 16 vCPUs (AMD EPYC, Intel Xeon)."]}